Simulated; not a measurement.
{"formula": "BaCaV2O7", "space_group": "Pnma", "property": "band gap", "method": {"name": "HSE06, without phonons or spin–orbit coupling, but for the values that name the coupling", "program": "dft"}, "notes": ["HSE06's band edges were sought on its k-mesh, at points where the ground state's bands lie at or near their edges, and where its own levels pointed to a narrower gap. So a place that symmetry doesn't fix is usually taken from those bands, and is only rough.", "Coordinates of k are in the reciprocal axes of the conventional cell."], "structure": {"cell": {"a": 15.481, "b": 5.786, "c": 7.418}, "sites": [["Ba", "4c", 0.2131, 0.25, 0.1376], ["Ca", "4c", 0.4463, 0.25, 0.3854], ["V", "4c", 0.1436, 0.25, 0.6615], ["V", "4c", 0.441, 0.25, 0.8051], ["O", "4c", 0.0369, 0.25, 0.559], ["O", "4c", 0.2237, 0.25, 0.5135], ["O", "4c", 0.3522, 0.25, 0.9261], ["O", "8d", 0.0587, 0.5197, 0.1596], ["O", "8d", 0.1545, 0.0164, 0.7969]], "relaxed_in": "r²SCAN", "starting_structure": "a calculated one from the Materials Project"}, "values": {"band_gap_eV": 4.85, "gap_type": "indirect, but nearly direct", "valence_top_at": "near k = (0, 0, 0.33)", "conduction_bottom_at": "zone-boundary point k = (0, 0, 0.5)", "least_direct_gap_eV": 4.86, "least_direct_gap_at": "near k = (0, 0, 0.39)", "band_gap_with_spin_orbit_eV": 4.85}, "ground_state": {"method": "r²SCAN", "program": "dft", "energy_above_hull_meV_per_atom": 0, "band_gap_eV": 3.63, "magnetic_order": "none"}, "notes_on_the_results": {"notes": ["At their nearest, the two edges' k-points lie 0.14 Å⁻¹ apart.", "Spin–orbit coupling doesn't change the gap in r²SCAN on this structure, and so is taken not to change HSE06's."], "on_the_method": {"known_error": "In our tests on 35 oxides of early transition metals to which it gave over 4 eV, HSE06's gap was always wider than the measured one, mostly an edge of absorption, by 1.0 eV on average."}}, "run_times": {"this_property": ["HSE06 single point with band energies (44 atoms, 8 k-points, bands at 6 k-points): 50 s on 16 vCPUs (AMD EPYC).", "r²SCAN+SOC single point with band energies (44 atoms, 18 k-points, with a search for the band edges over many further k-points): 55 s on 16 vCPUs (AMD EPYC).", "Together these used 28 vCPU-minutes.", "Of these, the runs added for a study of the band edges with spin–orbit coupling (methods run: r²SCAN+SOC) used 15 vCPU-minutes.", "A calculation may also rest on runs that weren't added for it."]}}